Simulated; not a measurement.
{"formula": "CdVSbO6", "space_group": "P-31c", "property": "refractive index and optical absorption", "method": {"name": "r²SCAN by independent particles, moved to HSE06's gap, without excitons, local fields, phonons or spin–orbit coupling", "program": "dft", "known_error": "In our tests on 54 crystals with direct gaps over 1.2 eV, it missed the refractive index measured below the gap by 3% on average, while Abbe numbers were about a quarter too high, and absorption near the edge was often only half the measured."}, "notes": ["If p, d or f levels of Sb form a band edge, spin–orbit coupling mixes them, which can brighten a weak or forbidden transition, though not one that parity forbids, and can shrink the spread between polarisations.", "The onsets share the error of HSE06's gap. In our tests on 25 oxides of early transition metals to which it gave 2 to 4 eV, HSE06 missed the measured gap, mostly an edge of absorption, by 0.4 eV on average, and was usually too wide.", "The remaining notes are on the crystal's structure and ground state.", "The gap in r²SCAN is typically 20 to 30% too narrow, by our tests."], "structure": {"cell": {"a": 5.119, "c": 9.573}, "sites": [["Cd", "2b", 0, 0, 0], ["V", "2c", "1/3", "2/3", 0.25], ["Sb", "2d", "2/3", "1/3", 0.25], ["O", "12i", 0.0145, 0.379, 0.14]], "relaxed_in": "r²SCAN", "starting_structure": "a calculated one from the Alexandria database"}, "values": {"refractive_index_at_long_wavelengths": 2.3, "electronic_permittivity": 5.3, "refractive_index_at_589_nm": 2.46, "refractive_index_at_589_nm_by_polarisation": {"across c": 2.51, "along c": 2.35}, "birefringence_at_long_wavelengths": 0.151, "birefringence_at_589_nm": 0.165, "abbe_number": 9.6, "onset_of_direct_absorption_at_1_per_μm_eV": 3.15, "onset_above_band_gap_eV": 0.23, "onset_of_direct_absorption_at_10_per_μm_eV": 3.37, "direct_absorption_at_589_nm_per_μm": 0, "efficiency_of_an_ideal_solar_cell_0.5_μm_thick_by_direct_absorption_percent": 2.9}, "ground_state": {"method": "r²SCAN", "program": "dft", "energy_above_hull_meV_per_atom": 87, "magnetic_order": "none"}, "notes_on_the_results": {"notes": ["Every transition is moved up by 1.08 eV, which makes the least direct gap 3.12 eV, as in HSE06. The band gap in HSE06 is 2.92 eV, and without phonons nothing is absorbed between the two.", "The transition across r²SCAN's least direct gap, at M, is weak: its Kane energy 2|p|²/m is 0.09 eV, as a mean over polarisations (0.00 across c and 0.28 along c). That is summed over the 2 transitions within about 0.03 eV of the lowest. The first transition at that point whose mean Kane energy is 1 eV or more lies 1.20 eV higher.", "Some polarisation reaches 1 per μm at 3.12 eV, and at 3.22 eV all of them do, a spread of 0.10 eV. By axis, it is first reached at 3.22 eV across c and 3.12 eV along c.", "Up to 10 eV, the mean ε₂, smoothed by 0.1 eV, has peaks of 9.1 at 3.9 eV and 5.5 at 7.8 eV.", "Sunlight (AM1.5G) offers 2.3 mA/cm² above the band gap of 2.92 eV, of which a film 500 nm thick on a mirror, with no reflection at its front, absorbs 1.2 by direct transitions. With only the radiative loss of a perfect absorber with that gap, a film's efficiency would be 2.9%."]}, "run_times": {"this_property": ["HSE06 single point with band energies (18 atoms, 48 k-points, bands at 4 k-points): 43 s on 16 vCPUs (Intel Xeon).", "r²SCAN single point with independent-particle optics (18 atoms, 75 k-points, 144 bands, k·p interpolation between the k-points): 73 s on 4 vCPUs (Intel Xeon).", "r²SCAN single point with independent-particle optics (18 atoms, 75 k-points, 1 k-point for the optics, 35 empty bands): 22 s on 4 vCPUs (Intel Xeon).", "Together these used 18 vCPU-minutes."]}}